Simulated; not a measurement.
{"formula": "MoCr5Si2", "space_group": "P-4m2", "property": "magnetic ground state among collinear orders", "method": {"name": "r²SCAN", "program": "dft", "known_error": "On metals of V to Ni other than oxides and halides in our tests, it told rightly whether a magnet has a net moment or is an antiferromagnet in 82 of 96, made strong magnets' net moments 14% too large on average, and gave moments to 13 of 22 that have no magnetic order. Its competing phases and elements may have used any of our builds. Put on one zero, their energies agreed within 0.13 meV per atom in nine of ten, but about one magnetic run in fifty ended in another state."}, "notes": ["The moments are spins alone, and a site's is that within a sphere whose radius is about 0.4 of its atom's shortest bond.", "A label such as Cr2 counts that element's sites, in the structure's order.", "r²SCAN puts the magnetic metals Cr, Fe and Co too low in energy beside many of their compounds, so one that has been made can seem unstable, most of all where that element is among its competing phases.", "Plain r²SCAN's moments in the antiferromagnetic metals that we tested were about right where the measured ones are large, but 1 to 2 μB too high where those are about 2 μB or less. Plain r²SCAN also gives moments, small or large, to many metals that have no magnetic order."], "caution": "Some of these results are doubtful; see the notes after them.", "structure": {"cell": {"a": 4.583, "c": 4.637}, "sites": [["Mo", "1a", 0, 0, 0], ["Cr", "1d", 0, 0, 0.5], ["Cr", "4k", 0.253, 0.5, 0.2491], ["Si", "2g", 0, 0.5, 0.7394]], "relaxed_in": "r²SCAN", "starting_structure": "a calculated one from the Open Quantum Materials Database"}, "values": {"magnetic_order": "antiferromagnetic", "kind_of_order_is_decided_in_this_method": true, "net_moment_μB_per_formula_unit": 0.0, "site_moments_μB": {"Cr2": [1.44, -1.44]}, "list_of_orders": [{"order": "the ground state's order (spins opposed in all of the Cr2–Cr2 pairs at 2.23 Å)", "energy_meV_per_magnetic_atom": -21}, {"order": "no moments", "energy_meV_per_magnetic_atom": 0}]}, "ground_state": {"method": "r²SCAN", "program": "dft", "energy_above_hull_meV_per_atom": 43}, "notes_on_the_results": {"notes": ["By their coarse meshes of k-points, the list's energies can be several meV off.", "Spins are opposed in all of the Cr2–Cr2 pairs at 2.26 Å and in all at 2.32 Å. The spins form alternating (110) layers, 1.6 Å apart.", "This is the lowest state found from 18 collinear starts. The list's distances and energies, per magnetic atom, are from rougher runs with fewer k-points, on the structure relaxed from parallel spins. With the two compared states relaxed and with the full k-points, this state lies 30 meV per magnetic atom below the state without moments. The atoms that count as magnetic here are 4/5 of the Cr.", "In its magnetic order, a distortion strains the crystal by up to 0.2%, which is averaged out in the structure that is given."]}}